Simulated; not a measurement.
{"formula": "Li2UMo2O10", "space_group": "P-1", "property": "electronic permittivity and Born charges", "method": {"name": "HSE06 perturbation theory, with the ions held, on the structure from r²SCAN", "program": "dft", "known_error": "In our tests of HSE06 on 19 crystals without moments, the electronic permittivity was typically 2% from the measured one, and at worst 35% too low, but no tested crystal had Pa or a heavier actinide."}, "notes": ["The indices and the reflectance, at normal incidence, hold well below the gap and above the vibrations, and the polarisability is by Clausius and Mossotti's relation. A single permittivity is a mean over directions, and the single index and the reflectance follow from the mean electronic permittivity. The principal indices are listed lowest first, and the birefringence is their spread.", "Tensors have x along a and y in the plane of a and b, and a Born tensor is that of the atom at its site's listed position, with a row for each direction of the field. An element's sites are numbered in the structure's order.", "The structure's stability wasn't tested in HSE06.", "The values leave out spin–orbit coupling.", "The remaining notes are on the crystal's structure and ground state.", "Where empty 5f levels set the gap, that in r²SCAN can be far narrower than a hybrid functional's, and we haven't tested it against measurement.", "With spin–orbit coupling a gap in r²SCAN is usually too narrow, so it needn't be nearer the real one than the gap without."], "values": {"electronic_permittivity": 3.16, "refractive_index": 1.78, "principal_refractive_indices": [1.651, 1.82, 1.853], "birefringence": 0.202, "reflectance_below_the_gap": 0.078, "electronic_polarisability_Å3_per_formula_unit": 22.8, "electronic_permittivity_tensor": [[2.8, -0.13, -0.15], [-0.13, 3.41, -0.03], [-0.15, -0.03, 3.27]], "born_charges_e": [{"site": "Li", "mean": 1.34, "tensor": [[1.48, 0.19, 0.13], [0.29, 1.19, -0.08], [0.1, -0.02, 1.35]]}, {"site": "U", "mean": 5.97, "tensor": [[4.74, -1.31, 0.08], [-0.15, 6.84, 0.04], [-0.44, -0.21, 6.33]]}, {"site": "Mo", "mean": 4.47, "tensor": [[3.51, -0.06, -0.56], [-0.75, 5.03, -0.1], [-0.24, 0.05, 4.87]]}, {"site": "O1", "mean": -2.22, "tensor": [[-1.5, 1.44, 1.24], [1.66, -3.03, -1.94], [1.26, -1.7, -2.14]]}, {"site": "O2", "mean": -2.04, "tensor": [[-0.78, 0.17, -0.12], [0.08, -3.13, 2.02], [0.03, 1.82, -2.21]]}, {"site": "O3", "mean": -1.51, "tensor": [[-1.42, -0.3, -0.6], [-0.53, -1.28, -0.6], [-1.07, -0.77, -1.84]]}, {"site": "O4", "mean": -1.63, "tensor": [[-2.01, -0.87, 0.84], [-0.74, -1.37, 0.56], [1.07, 0.62, -1.5]]}, {"site": "O5", "mean": -1.4, "tensor": [[-1.65, 0.07, -0.96], [0.07, -0.84, 0.11], [-0.93, 0.11, -1.7]]}]}, "structure": {"cell": {"a": 5.391, "b": 5.814, "c": 8.241, "alpha": 108.1, "beta": 100.44, "gamma": 104.6}, "sites": [["Li", "2i", 0.4768, 0.2148, 0.4263], ["U", "1a", 0, 0, 0], ["Mo", "2i", 0.0813, 0.3459, 0.6949], ["O", "2i", 0.0235, 0.6256, 0.8243], ["O", "2i", 0.2085, 0.2072, 0.8439], ["O", "2i", 0.2215, 0.8724, 0.4555], ["O", "2i", 0.3043, 0.4316, 0.5777], ["O", "2i", 0.31, 0.061, 0.1593]], "relaxed_in": "r²SCAN", "starting_structure": "a measured one from the Crystallography Open Database"}, "ground_state": {"method": "r²SCAN", "program": "dft", "energy_above_hull_meV_per_atom": 0, "magnetic_order": "none"}, "run_times": {"this_property": ["HSE06 single point (15 atoms, 24 k-points): 73 s on 16 vCPUs (AMD EPYC).", "HSE06 DFPT permittivity and Born charges with their ground state (15 atoms, 24 k-points): 5.0 min on 16 vCPUs (AMD EPYC).", "Together these used 1.7 vCPU-hours."]}}